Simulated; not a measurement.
{"formula": "LaAg", "space_group": "Pm-3m", "property": "the elastic constants, and the bulk, shear and Young's moduli", "method": {"name": "small strains, starting from the crystal as relaxed in r²SCAN+D3", "program": "our DFT code", "run_in": "r²SCAN+D3", "as_run": ["Our DFT code strained the relaxed crystal, in r²SCAN+D3."], "in_general": "The cell is strained slightly along each independent direction, its atoms are relaxed, and the elastic constants are read from the stresses, in the ground state's own method and magnetic order. The moduli are Hill's means for a dense polycrystal at 0 K. They say how a perfect crystal gives at first, and nothing of when it yields or breaks. Our DFT code, VASP or ABINIT gives the forces and stresses, and our own scripts fit the constants to them. Outside our DFT code they also relax the atoms, and they correct VASP's stress for its cutoff."}, "notes": ["Our DFT code strained the relaxed crystal, in r²SCAN+D3."], "values": {"bulk_modulus_in_GPa": 58, "shear_modulus_in_GPa": 18, "Young's_modulus_in_GPa": 50}, "structure": {"cell": {"a": 3.787}, "sites": [["La", "1a", 0, 0, 0], ["Ag", "1b", 0.5, 0.5, 0.5]], "relaxed_in": "r²SCAN+D3", "starting_structure": "a calculated one from the Materials Project"}, "notes_on_the_results": {"notes": ["Elastic constants in GPa (atoms relaxed under strains of about 2%): C₁₁ = 74.1, C₁₂ = 49.6, C₄₄ = 24.0.", "A polycrystal, by Hill's mean: bulk modulus 57.8 GPa, shear modulus 18.3 GPa, Young's modulus 49.7 GPa, Poisson's ratio 0.36."]}, "run_times": {"this_calculation": ["Our DFT code, r²SCAN+D3 relaxation in a fixed cell for the elastic constants, 2 runs (2 atoms, 22×22×22 k-mesh, 1 step): 11 to 12 s each on 16 vCPUs (AMD EPYC)."]}}